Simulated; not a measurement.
{"formula": "NiWO4", "space_group": "P2_1/c", "property": "band gap and magnetic moments under pressure", "method": {"name": "r²SCAN+U (U = 2.4 eV on Ni and 3 eV on W), from cells of slightly less and more volume with the shape and atoms relaxed, at 0 K", "program": "dft", "known_error": "In our tests of r²SCAN on nine mostly stiff crystals without moments, the gap's dE/d ln V was on average 1.0 eV from the measured one and its dE/dP 7 meV per GPa, though a soft crystal's error per GPa can be many times that, and those tests say nothing of a magnet's slopes."}, "notes": ["The slopes leave out spin–orbit coupling, which can change them.", "The remaining notes are on the crystal's structure and ground state.", "In our tests on oxides of divalent Mn or Ni, the gap in r²SCAN with a U was mostly too narrow, by up to 1.8 eV.", "r²SCAN+U can choose the wrong magnetic order, or give one to a crystal that really has none."], "caution": "The crystal's structure or ground state is in some doubt; see the notes after the results.", "structure": {"cell": {"a": 5.531, "b": 4.684, "c": 5.539, "beta": 114.06}, "sites": [["Ni", "2a", 0, 0, 0], ["W", "2d", 0.5, 0, 0.5], ["O", "4e", 0.1769, 0.1879, 0.3755], ["O", "4e", 0.3634, 0.7121, 0.6727]], "relaxed_in": "r²SCAN+U (U = 2.4 eV on Ni and 3 eV on W)", "starting_structure": "a calculated one from the Alexandria database"}, "values": {"gap_slope_with_pressure_meV_per_GPa": -24.0, "gap_slope_with_log_volume_eV": 4.51, "least_direct_gap_slope_with_log_volume_eV": 4.41, "log_moment_slope_with_log_volume": 0.12, "hydrostatic_bulk_modulus_GPa": 188}, "measured": ["Measured on NiWO4 (monoclinic wolframite, P2/c): bulk modulus 137 GPa (powder, high-pressure synchrotron XRD)."], "ground_state": {"method": "r²SCAN+U", "program": "dft", "energy_above_hull_meV_per_atom": 88, "band_gap_eV": 1.31, "band_gap_with_spin_orbit_eV": 1.29, "magnetic_order": "antiferromagnetic"}, "notes_on_the_results": {"notes": ["With 2% less and more volume (steps of 0.02 in ln V), and the shape and atoms relaxed, in the same magnetic order, the pressure changes by +3.95 and −3.57 GPa, which is a bulk modulus of 188 GPa. Each 1% of volume changes a by 0.38%, b by 0.40% and c by 0.21%, and the angles too.", "The r²SCAN+U gap changes by −93 meV when squeezed and by +87 meV when stretched, so dE/d ln V is 4.51 eV and dE/dP is −24.0 meV per GPa.", "The least direct gap changes by −91 meV when squeezed and by +85 meV when stretched, so its dE/d ln V is 4.41 eV and its dE/dP is −23.4 meV per GPa.", "The integral of the spin density's size, which is 0.33 μB per atom, changes by −0.26% when squeezed and by +0.23% when stretched, so d ln m/d ln V is 0.12.", "The remaining notes are on the crystal's structure and ground state.", "The crystal lies 88 meV per atom above another structure of this formula, a measured one (COD 8103678) in space group P2/c."]}, "run_times": {"this_property": ["r²SCAN+U relaxation in a fixed cell, 9 runs (24 atoms, 150 k-points, spin-polarised): from 36 s (2 steps) to 63 s (4 steps) on 16 vCPUs (AMD EPYC), summing to 7.4 min.", "r²SCAN+U single point with band energies, 3 runs (24 atoms, 150 k-points, spin-polarised): from 30 s (bands at 45 k-points) to 31 s (bands at 60 k-points) on 16 vCPUs (AMD EPYC), summing to 92 s.", "Together these used 2.4 vCPU-hours."]}}